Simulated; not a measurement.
{"formula": "MgCo3B2", "space_group": "P6_422", "property": "electric field gradients and quadrupole couplings", "method": {"name": "r²SCAN", "program": "dft", "known_error": "In our tests on 74 crystals, none a known magnet or with a U, 83 quadrupole couplings lay typically 10% from the measured ones, but small ones can be far off, and in four salts with nearly degenerate d orbitals Fe's Mössbauer splittings were mostly 1.6 to 3 times too large."}, "notes": ["The gradients are for atoms at rest. Vzz is the tensor's principal value of largest size. A coupling is the size of eQVzz/h, for the isotope's tabulated quadrupole moment Q (Stone, IAEA, INDC(NDS)-0833, 2021). A site's number counts its element's sites in the structure's order.", "The gradients are those of the magnetic state, whose order, uneven filling of the orbitals or slight distortion can give a site a gradient or an asymmetry that the structure's symmetry forbids. Where it makes a site's atoms differ, the largest is given. An NQR line leaves out the hyperfine field of that order, which would split it.", "The remaining notes are on the crystal's structure and ground state.", "r²SCAN puts the magnetic metals Cr, Fe and Co too low in energy beside many of their compounds, so one that has been made can seem unstable, most of all where that element is among its competing phases.", "r²SCAN can give a metal moments that are too large, or that the real one lacks, and can choose the wrong order."], "caution": "Some of these results are doubtful; see the notes after them.", "values": {"sites": {"Mg": {"Vzz_1e21_V_per_m2": -1.64, "asymmetry": 0.27, "isotope": "25Mg", "quadrupole_coupling_size_MHz": 7.87, "highest_NQR_line_MHz": 2.33}, "Co1": {"Vzz_1e21_V_per_m2": -7.04, "asymmetry": 0.47, "isotope": "59Co", "quadrupole_coupling_size_MHz": 71.5, "highest_NQR_line_MHz": 15.0}, "Co2": {"Vzz_1e21_V_per_m2": -5.65, "asymmetry": 0.79, "isotope": "59Co", "quadrupole_coupling_size_MHz": 57.4, "highest_NQR_line_MHz": 11.5}, "B": {"Vzz_1e21_V_per_m2": -0.81, "asymmetry": 0.63, "Vzz_axis": "at 90° to its shortest bond (to B)", "isotope": "11B", "quadrupole_coupling_size_MHz": 0.795, "highest_NQR_line_MHz": 0.423}}}, "structure": {"cell": {"a": 4.868, "c": 8.624}, "sites": [["Mg", "3a", 0, 0, 0], ["Co", "3d", 0.5, 0, 0.5], ["Co", "6f", 0.5, 0, 0.2069], ["B", "6i", 0.3873, 0.7746, 0]], "relaxed_in": "r²SCAN", "starting_structure": "a guess, made by putting other elements into another crystal's structure, and relaxing or resizing it with learned potentials"}, "ground_state": {"method": "r²SCAN", "program": "dft", "energy_above_hull_meV_per_atom": 8, "magnetic_order": "antiferromagnetic", "kind_of_order_is_decided_in_this_method": false}, "notes_on_the_results": {"notes": ["By Löwdin's projections, B's p orbital along the axis of Vzz holds 1.03 electrons, and the two across it 0.96 each on average. These counts move charge from anions to cations, so they compare only between sites with like neighbours, and to about 0.03 electron. In our tests an imbalance of under 0.2 electron followed the gradient poorly.", "At Mg, Co1 and Co2, a coarser mesh of k-points may change the gradient by up to a quarter, or by 0.04 × 10²¹ V/m² where it is small.", "The remaining notes are on the crystal's structure and ground state.", "The magnetic order is undecided, since the lowest states are too close to rank with confidence."]}, "run_times": {"this_property": ["r²SCAN single point with electric field gradients, 2 runs (36 atoms, spin-polarised): 67 s (243 k-points) and 85 s (363 k-points) on 16 vCPUs (AMD EPYC).", "r²SCAN single point (36 atoms, 300 k-points, spin-polarised): 95 s on 16 vCPUs (AMD EPYC).", "Together these used 66 vCPU-minutes."]}}